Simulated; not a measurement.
{"property": "core-level binding energies and their shifts (XPS)", "surface": "bare Mo(110)", "species": "What this step leaves on the surface.", "step": "Further dissociation, on bare Mo(110): first TiCl₄ dissociates at its bond to Cl; then the fragment gives Cl to the face; and in this step the fragment gives Cl to the face", "equation": "TiCl₂* → TiCl* + Cl*", "notation": "A star marks what is bound to the surface.", "molecules": ["TiCl₄, titanium tetrachloride"], "structure_from": "r²SCAN+rVV10 in our DFT code relaxed it, after a search with a learned potential. In that functional the step's energy is +0.31 eV, where a negative one is downhill. That doesn't show that the step occurs, and the product may have lower forms.", "series": ["Core levels after a step on several surfaces: first TiCl₄ dissociates at its bond to Cl; then the fragment gives Cl to the face; and in this step the fragment gives Cl to the face, changing the surface", "Core levels after a step on bare Mo(110): TiCl₄ loses one Cl after another, the first as it arrives from the gas, changing the number of ligands already lost"], "slab": "The slab was cut from the bulk crystal, with 4 atomic layers. The lowest 2 are held at the bulk's places. Here its cell has 64 Mo, Ti and 4 Cl in all, on 1.12 nm², which makes 0.89 of the added species per nm².", "definition": "A binding energy is the energy that takes one electron out of that atom's core shell, with the other electrons relaxed and the nuclei held, as in the main line of an X-ray photoelectron spectrum (XPS). It counts from the Fermi level. For a shift from a gas, the clean face's work function is added. A shift is this line less the other, so that a positive one is a higher binding energy. Its initial-state part is the change in the depth of the shell's Kohn–Sham level without a hole, and its final-state part is the rest, which is negative where the hole is better screened. Satellites, multiplets and vibrations are left out.", "method": "Plane-wave PAW DFT in VASP 6.6.1, in r²SCAN, RPBE and PBEsol, all on that one structure, with a cutoff of 450 eV, real-space projectors, Gaussian smearing of 0.15 eV, a Γ-centred 3×3 mesh, and the Coulomb kernel cut off across the vacuum. The PAW files are Mo_sv, Ti_sv and Cl_GW. Each energy is the difference of two self-consistent total energies, with and without the hole (ΔSCF). The hole is spherical and has no spin, and the rest of the core is frozen. The runs have no spin. The electron goes to the Fermi level. Our own classical correction, for a charge and its mirror image with the calculated dipole, takes out the repulsion of the hole's periodic images. Charges are Bader's, from critic2, and count the hole's own. They're only a rough guide to a shift, since a hole makes its atom's basin swell, and the border between two atoms of one element moves easily. So a species' gain of Bader electrons overstates what the hole draws from the slab, most of all where its atom is bonded to the surface. A bond here is a distance within about 0.4 Å of the sum of two covalent radii.", "scale": "The calculation gives only differences, so each functional is made to match one measured line of each element, which no shift depends on: Ti 2p3/2 at 453.8 eV from the Fermi level in titanium (as given by the X-Ray Data Booklet); Cl 2p3/2 at 207.39 eV in HCl gas (as given by Beach, 1985); Mo 3d5/2 at 227.9 eV from the Fermi level in molybdenum (as given by the X-Ray Data Booklet).", "known_errors": "Our lab check was on faces of metals, clean and with atoms or small molecules. r²SCAN missed 19 measured shifts of the substrate's own top atoms by 0.07 eV on average, or 20% of their mean size (RPBE by 0.06 eV and PBEsol by 0.06 eV), and by 0.1 at most, and had the right sign in 15 of the 15 of 0.2 eV or more. It missed 34 binding energies by 0.20 eV on average, or 0.05% (RPBE by 0.26 eV and PBEsol by 0.27 eV), and by 0.7 at most. In a change of those from one species or surface to another it missed by 0.29 eV, or 23% of the changes' mean size. That met our own marks. It had no case like this one, with such a species on this sort of substrate, so these values' errors may be larger. A transition metal's own line in a compound is less sure: r²SCAN missed 6 measured shifts of Ti, Cr, Fe and Co between gases by 0.45 eV on average, or 18% (HSE06 by 0.30 eV). The scale of Ti is set in a metallic crystal, and carries over to other materials less well. On such scales r²SCAN's binding energies of gases were off from measurements by -0.1 to +0.1 eV for Sn, -1.2 to -0.3 eV for Ti, -1.1 to -0.3 eV for Cr, +0.3 to +0.4 eV for Fe and +0.2 to +0.9 eV for Co (at most 0.3%), and no other element was tested. A distance between such a line and another element's has that error too, and shifts between like compounds should be surer. On the molecules by which we chose the PAW files, r²SCAN's shifts differed on average from those of all-electron PySCF, whose whole core relaxes, by 0.09 eV for Ti (3%; 3 molecules; 0.10 eV in the final-state part alone), 0.09 eV for Cl (3%; 7 molecules; 0.03 eV in the final-state part alone) and 0.17 eV for Mo (3%; 4 molecules; 0.04 eV in the final-state part alone). In tests on Al, Cu or Ru, a line moved by 0.02 eV on average and 0.07 at most with the holes twice as far apart, at the same coverage (6 holes, in PBEsol); by 0.01 eV on average and 0.02 at most with a finer k-mesh (6 holes, in PBEsol); by 0.04 eV on average and 0.14 at most with a cutoff of 600 eV and exact projectors (6 holes, in r²SCAN). At the top of a tall species the holes' distance moved one by 0.11 eV. No thicker slab of a metal was tested. No shift of a surface species from a free molecule was checked against measurements, and such a one also has the error of the face's vacuum level. The lines are for this coverage, and include the field of the species in the other cells. In three PBEsol tests outside metals, a quarter of the coverage moved a line by 0.14 to 0.37 eV, or 14 to 27% of the species' change to the vacuum level. A line also depends on its structure: bonds 0.02 Å shorter moved one molecule's Hf 4f by 0.22 eV.", "substrate": {"about": "Its own lines are of a hole in a supercell of 64 atoms of the bulk crystal, at the slab's calculated lattice. The scales' crystals have lattices of their own, so even a pure metal's line can differ a little from the one that sets its scale.", "binding_energy_eV": {"Mo 3d5/2": {"r²SCAN": 227.9, "RPBE": 227.9, "PBEsol": 227.9}}, "clean_face's_work_function_eV": {"r²SCAN": 4.63, "RPBE": 4.45, "PBEsol": 4.74}, "work_function_with_the_species_in_r²SCAN_eV": 4.12}, "lines": [{"line": "Ti 2p3/2", "atom": "Ti1", "which_is": "Ti in ClTi, bonded to Cl, and to 4 Mo of the surface", "atoms_like_it_with_itself": 1, "bond_lengths_ang": {"Cl": [2.33], "surface Mo": [2.54, 2.59, 2.85, 2.93]}, "height_over_the_clean_face's_outermost_heavy_atom_ang": 2.0, "doubt": "So cases with and without spin compare poorly.", "binding_energy_eV": {"RPBE": 453.87, "PBEsol": 453.87}, "shifts": [{"from": "free TiCl4's Ti bonded to 4 Cl", "eV": {"RPBE": -6.29, "PBEsol": -5.95}, "initial-state_part_in_r²SCAN_eV": -2.7, "final-state_part_in_r²SCAN_eV": -3.76}], "in_r²SCAN": {"bader_charge_without_and_with_the_hole_e": [1.01, 0.68], "species'_gain_of_bader_electrons_with_the_hole": 1.3, "correction_for_the_hole's_images_already_included_eV": 0.0}}, {"line": "Cl 2p3/2", "atom": "Cl2", "which_is": "Cl, bonded to 3 Mo of the surface", "atoms_like_it_with_itself": 3, "bond_lengths_ang": {"surface Mo": [2.51, 2.57, 2.59]}, "height_over_the_clean_face's_outermost_heavy_atom_ang": 2.0, "binding_energy_eV": {"r²SCAN": 199.35, "RPBE": 199.38, "PBEsol": 199.42}, "shifts": [{"from": "free TiCl4's Cl bonded to Ti", "eV": {"r²SCAN": -2.04, "RPBE": -2.09, "PBEsol": -1.87}, "initial-state_part_in_r²SCAN_eV": 0.6, "final-state_part_in_r²SCAN_eV": -2.64}], "in_r²SCAN": {"bader_charge_without_and_with_the_hole_e": [-0.65, -0.12], "species'_gain_of_bader_electrons_with_the_hole": 0.52, "range_of_the_like_atoms'_initial-state_shifts_from_this_one_eV": [0.0, 0.07], "correction_for_the_hole's_images_already_included_eV": 0.0}}, {"line": "Cl 2p3/2", "atom": "Cl3", "which_is": "Cl in ClTi, bonded to Ti, and to Mo of the surface", "atoms_like_it_with_itself": 1, "bond_lengths_ang": {"Ti": [2.33], "surface Mo": [2.58]}, "height_over_the_clean_face's_outermost_heavy_atom_ang": 2.7, "binding_energy_eV": {"r²SCAN": 198.92, "RPBE": 198.93, "PBEsol": 198.94}, "shifts": [{"from": "free TiCl4's Cl bonded to Ti", "eV": {"r²SCAN": -2.47, "RPBE": -2.54, "PBEsol": -2.35}, "initial-state_part_in_r²SCAN_eV": -0.1, "final-state_part_in_r²SCAN_eV": -2.37}], "in_r²SCAN": {"bader_charge_without_and_with_the_hole_e": [-0.67, -0.09], "species'_gain_of_bader_electrons_with_the_hole": 0.68, "correction_for_the_hole's_images_already_included_eV": -0.02}}, {"line": "Mo 3d5/2", "atom": "Mo4", "which_is": "surface Mo bonded to 10 Mo, and to Cl and Ti of the species", "atoms_like_it_with_itself": 2, "bond_lengths_ang": {"Mo": "2.64 to 3.20", "species Cl": [2.51], "species Ti": [2.93]}, "height_over_the_clean_face's_outermost_heavy_atom_ang": 0.1, "binding_energy_eV": {"r²SCAN": 227.77, "RPBE": 227.77, "PBEsol": 227.77}, "shifts": [{"from": "the substrate's own line", "eV": {"r²SCAN": -0.13, "RPBE": -0.13, "PBEsol": -0.13}, "initial-state_part_in_r²SCAN_eV": -0.04, "final-state_part_in_r²SCAN_eV": -0.09}], "in_r²SCAN": {"bader_charge_without_and_with_the_hole_e": [0.1, -0.36], "range_of_the_like_atoms'_initial-state_shifts_from_this_one_eV": [0.0, 0.09], "correction_for_the_hole's_images_already_included_eV": 0.0}}, {"line": "Mo 3d5/2", "atom": "Mo5", "which_is": "surface Mo bonded to 10 Mo, and to Cl of the species", "atoms_like_it_with_itself": 8, "bond_lengths_ang": {"Mo": "2.61 to 3.18", "species Cl": [2.5]}, "height_over_the_clean_face's_outermost_heavy_atom_ang": 0.1, "binding_energy_eV": {"r²SCAN": 227.77, "RPBE": 227.76, "PBEsol": 227.76}, "shifts": [{"from": "the substrate's own line", "eV": {"r²SCAN": -0.12, "RPBE": -0.14, "PBEsol": -0.13}, "initial-state_part_in_r²SCAN_eV": -0.03, "final-state_part_in_r²SCAN_eV": -0.09}], "in_r²SCAN": {"bader_charge_without_and_with_the_hole_e": [0.14, -0.29], "range_of_the_like_atoms'_initial-state_shifts_from_this_one_eV": [-0.02, 0.04], "correction_for_the_hole's_images_already_included_eV": 0.0}}, {"line": "Mo 3d5/2", "atom": "Mo6", "which_is": "surface Mo bonded to 10 Mo, and to Ti of the species", "atoms_like_it_with_itself": 2, "bond_lengths_ang": {"Mo": "2.66 to 3.16", "species Ti": [2.54]}, "height_over_the_clean_face's_outermost_heavy_atom_ang": 0.0, "binding_energy_eV": {"r²SCAN": 227.5, "RPBE": 227.5, "PBEsol": 227.5}, "shifts": [{"from": "the substrate's own line", "eV": {"r²SCAN": -0.4, "RPBE": -0.39, "PBEsol": -0.4}, "initial-state_part_in_r²SCAN_eV": -0.4, "final-state_part_in_r²SCAN_eV": 0.0}], "in_r²SCAN": {"bader_charge_without_and_with_the_hole_e": [-0.22, -0.68], "range_of_the_like_atoms'_initial-state_shifts_from_this_one_eV": [0.0, 0.06], "correction_for_the_hole's_images_already_included_eV": 0.0}}], "agreement_of_the_functionals": {"shifts_whose_sign_they_agree_on": 6, "shifts_whose_sign_they_disagree_on": 0, "their_mean_span": "0.16 eV, or 8% of the shifts' mean size"}, "clean_face's_top_atoms'_binding_energies_in_r²SCAN_eV": ["Mo bonded to 10 Mo, 0.0 Å deep: 227.71", "Mo bonded to 14 Mo, 2.1 Å deep: 228.03"], "structure": {"about": "In Å, with z along the outward normal. The atoms with lines are numbered, and the rest of the species and the slab's nearest atoms follow.", "cell_ang": [[10.891, 0.0, 0.0], [-3.63, 10.268, 0.0], [0.0, 0.0, 20.0]], "atoms": ["Ti1 0.00 0.00 0.00", "Cl2 -5.74 2.10 -0.06", "Cl3 -1.84 1.25 0.69", "Mo4 1.76 -1.32 -1.93", "Mo5 8.27 -4.00 -1.96", "Mo6 0.95 1.21 -2.02", "Cl 6.96 -3.05 -0.05", "Cl 3.09 -2.25 -0.02", "Mo -4.47 1.12 -1.99", "Mo -5.45 3.79 -1.97", "Mo 5.52 -3.97 -1.97", "Mo 7.22 -1.36 -1.99", "Mo -1.78 1.19 -1.88", "Mo -0.87 -1.37 -2.02", "Mo 2.79 -3.92 -1.97", "Mo 4.49 -1.36 -2.01", "Mo -7.23 1.21 -1.99", "Mo 10.92 -3.93 -2.02", "Mo 1.85 2.49 -4.17", "Mo 7.29 -5.22 -4.13", "Mo 9.08 -2.67 -4.16", "Mo 0.01 -0.09 -4.17", "Mo 0.94 -2.67 -4.14", "Mo 2.74 -0.09 -4.17", "Mo 0.01 3.79 -2.00", "Mo 10.01 -5.21 -4.16", "Mo -0.88 2.48 -4.15", "Mo 2.67 3.79 -2.04", "Mo 6.38 -2.65 -4.13", "Mo 3.66 -2.66 -4.13"]}, "run_times": ["the ground state of a slab in VASP, in PBEsol and then RPBE and then r²SCAN (69 atoms): 1,962 s on 16 vCPUs (AMD EPYC).", "a core hole of a slab in VASP, in PBEsol and then RPBE and then r²SCAN, 6 runs (69 atoms): 1,888 to 4,522 s each on 16 vCPUs (AMD EPYC, Intel Xeon)."]}